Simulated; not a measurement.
{"formula": "Mg2Au4Zn", "space_group": "C2/m", "property": "Mössbauer parameters", "of": {"nucleus": "197Au"}, "method": {"name": "r²SCAN", "program": "dft", "known_error": "Those of linear gold(I) were 11 to 38% too small, and those of square-planar gold(III) up to 1.9 mm/s off, most of all where the measured one is near zero."}, "notes": ["Spin–orbit coupling is left out, which can move the gradients at and beside Au. In our tests it moved some heavy elements' by next to nothing, and Bi's in Bi₂Se₃ by over half.", "The line was fitted to shifts from −1.47 to +2.45 mm/s, so one outside that range may be further off."], "structure": {"cell": {"a": 7.517, "b": 4.78, "c": 7.252, "beta": 97.35}, "sites": [["Mg", "4i", 0.2687, 0, 0.7235], ["Au", "4i", 0.1, 0, 0.3599], ["Au", "4i", 0.3645, 0, 0.1194], ["Zn", "2a", 0, 0, 0]], "relaxed_in": "r²SCAN", "starting_structure": "a calculated one from the Alexandria database"}, "values": {"sites": {"Au1": {"isomer_shift_mm_per_s": null, "quadrupole_splitting_mm_per_s": -3.32, "Vzz_1e21_V_per_m2": -30.3, "asymmetry": 0.44, "Vzz_axis": "towards a neighbouring Au"}, "Au2": {"isomer_shift_mm_per_s": null, "quadrupole_splitting_mm_per_s": -2.27, "Vzz_1e21_V_per_m2": -20.4, "asymmetry": 0.53, "Vzz_axis": "towards a neighbouring Au"}}}, "ground_state": {"method": "r²SCAN", "program": "dft", "energy_above_hull_meV_per_atom": 85, "magnetic_order": "none"}, "notes_on_the_results": {"notes": ["The parameters are for atoms at rest. Velocities are for the γ ray of 77.3 keV. The splitting has the sign of eQVzz, for the ground level's tabulated quadrupole moment Q of +547 mb (Stone, IAEA, INDC(NDS)-0833, 2021). A site's number counts its element's sites in the structure's order.", "At Au1 the isomer shift comes out as +4.79 mm/s.", "At Au2 the isomer shift comes out as +3.33 mm/s.", "By Löwdin's projections in the DFT code, Au1's d orbitals hold 9.80 electrons, and dxy + dx²−y² − (dxz + dyz)/2 − dz² is +0.06, with z along the axis of Vzz; Au2's d orbitals hold 9.80 electrons, and dxy + dx²−y² − (dxz + dyz)/2 − dz² is +0.04, with z along the axis of Vzz. These counts move charge from anions to cations, so they compare only between sites with like neighbours, and to about 0.03 electron. A positive imbalance makes Vzz more positive, but uneven p orbitals, which aren't counted, often outweigh it.", "The isomer shift is against a source in Pt, from the density at the nucleus by a straight line that is fitted to the measured shifts of 12 sites. It misses those by nearly a fifth of their range, so the shift isn't given as a value."]}, "run_times": {"this_property": ["r²SCAN single point with electric field gradients (7 atoms, 3,240 k-points): 67 s on 16 vCPUs (Intel Xeon).", "r²SCAN single point with electric field gradients on a coarser k-mesh as a check (7 atoms, 1,575 k-points): 1.9 min on 4 vCPUs (Intel Xeon).", "r²SCAN single point (7 atoms, 675 k-points): 55 s on 4 vCPUs (Intel Xeon).", "Together these used 29 vCPU-minutes."]}}